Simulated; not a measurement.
{"formula": "Ca2LaNi", "space_group": "Amm2", "property": "optical response and colour of a metal", "method": {"name": "r²SCAN", "program": "dft", "known_error": "In our tests on 21 metals, its reflectance near 633 nm missed the measured one by 4 percentage points in the median, but by 19 to 28 in copper, TiN and AuAl₂, and in an earlier test by 38 in VN."}, "notes": ["The spectrum is that of independent particles, without local fields or spin–orbit coupling. The free electrons' damping isn't calculated, but taken as 0.1 eV. The transitions between bands are smeared by 0.1 eV, and their lifetimes, which would smooth peaks and dips, are left out.", "A reflectance is a flat surface's at normal incidence, and the colour is that of its mirror reflection in daylight. They and ε are means over polarisations. The film is free-standing and has that mean ε, and the sunlight is AM1.5G. The sphere is far smaller than the wavelength, and a value for a range is a mean over photon energy. The dip is the lowest clear local minimum from 390 to 750 nm, and its place is only rough.", "r²SCAN misplaces the f levels of La, so the transitions from or to them are unreliable.", "The lowest plasmon is taken as the first energy at which ε₁ rises through zero with an ε₂ under 2, or under 5 if that zero is sharp. The strongest peak of energy loss can lie far higher. Over 8 eV ε₁ often grazes zero, so the plasmon can be many eV wide, and another zero could have counted. Its energy hasn't been tested against measurement."], "caution": "The crystal's structure or ground state is in some doubt; see the notes after the results.", "structure": {"cell": {"a": 3.738, "b": 4.141, "c": 16.929}, "sites": [["Ca", "2a", 0, 0, 0], ["Ca", "2b", 0.5, 0, 0.3321], ["La", "2a", 0, 0, 0.674], ["Ni", "2b", 0.5, 0, 0.1531]], "relaxed_in": "r²SCAN", "starting_structure": "a calculated one from the Alexandria database"}, "values": {"unscreened_plasma_energy_of_free_electrons_eV": 3.16, "least_unscreened_plasma_energy_over_polarisations_eV": 2.15, "polarisation_of_plasmon_and_onset": "along b", "lowest_plasmon_eV": 9.98, "interband_onset_eV": null, "reflectance_percent": {"450 nm": 50, "550 nm": 56, "633 nm": 56, "650 nm": 57}, "permittivity_at_633_nm": {"ε1": -4.9, "ε2": 12}, "dip_in_reflectance": {"wavelength_nm": 390, "reflectance_percent": 44}, "interband_ε2": {"0.5 eV": 46, "0.75 eV": 47, "1 eV": 39, "1.25 eV": 23, "1.5 eV": 17, "2 eV": 12, "3 eV": 6.6, "5 eV": 4.0}, "plasmonic_quality_−ε1/ε2_at_633_nm": 0.42, "colour_CIELAB": {"L*": 79, "a*": -1, "b*": 5, "C*": 5}, "sunlight_absorbed_by_an_opaque_piece_percent": 40, "daylight_through_a_10_nm_film_percent": 37, "width_of_hyperbolic_range_eV": 0.0, "absorption_of_a_small_sphere_in_water_um2_per_um3": {"400 to 700 nm": 31, "700 to 1350 nm": 6.8}, "mean_interband_ε2_from_800_to_2500_nm": 34}, "ground_state": {"method": "r²SCAN", "program": "dft", "energy_above_hull_meV_per_atom": 65, "magnetic_order": "none"}, "notes_on_the_results": {"notes": ["The free electrons' plasma energy is 3.16 eV (3.4 along a, 3.7 along b and 2.2 along c). The plasmon is given for light polarised along b, where the crystal conducts best. That polarisation's ε₁ first rises through zero at 0.84 eV, but with an ε₂ of 35 that is too damped to count as a plasmon. The lowest zero that is sharp, or has little loss, is the plasmon at 9.98 eV.", "For light polarised along b, the ε₂ of the transitions between bands is already over 1 at 0.3 eV, the lowest energy that is looked at, so no onset is given. A clear window, in which it stays under 1 just above the plasmon, is looked for only where the plasmon lies under 5 eV.", "At 633 nm, depending on the polarisation, it reflects 54% along a, 62% along b and 52% along c, a contrast of 10 points.", "The absorption of a small sphere of it in water has no strong, clear peak between 0.5 and 5 eV, but rises to 104 μm² per μm³ by 5 eV. The sphere's plasmon needs ε₁ near −3.5 and a small ε₂.", "From 5.67 eV to 6.23 eV, ε₁ is negative for one polarisation and positive for another, and that is the widest of several such stretches. But to count as hyperbolic it has to be larger in size than ε₂ in both, and no such range is 0.05 eV wide. Within that stretch it comes nearest at 6.00 eV, where ε is −1.5 + 2.3i along a, −1.3 + 2.7i along b and 0.81 + 2.8i along c.", "The remaining notes are on the crystal's structure and ground state.", "Another structure of this formula, one built by analogy with a form of LaMg₂Ni, in space group Cmcm, lies 12 meV per atom below the crystal."]}, "run_times": {"this_property": ["r²SCAN single point with independent-particle optics (4 atoms, 448 k-points, 224-point k-mesh for the optics, 89 bands, k·p interpolation between the k-points): 83 s on 4 vCPUs (Intel Xeon)."]}}